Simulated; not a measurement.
{"material": "P6/mmm BaAg₅(11-21) on Fm-3m ZrC(100)", "family": "joints between two conductors", "design": {"substrate": "ZrC", "film": "BaAg5", "fit": 1}, "method": "One abrupt interface between two stoichiometric slabs in vacuum, at 0 K, with the film strained to the substrate. Indices are on the axes of each space group's standard setting. Each crystal was relaxed beforehand in r²SCAN+rVV10 in VASP. The learned potential PET-MAD ranked its faces and endings, and with D3 chose the arrangement, and but for magnetic metals and some other magnets set the film's thinning and inner displacements and each slab's far face, which DFT holds as they are. r²SCAN+rVV10 in our DFT code (PAW, 480 eV, dipole correction) relaxed up to 6 Å on each side of the interface, and the same atoms of each slab alone, for up to three pairs of endings. The values are those of the pair with the highest work of separation less the cost of its two cuts, which is the potential's less what the bare slabs gain in DFT.", "check_against_measurements": {"summary": "The works were compared with published values for 30 pairs. The 6 pairs of solid elements, whose values rest on estimated surface energies, were 0.27 J/m² off (root mean square), but the 24 of a metal on a carbide, nitride or boride, mostly measured as liquid drops and then raised by 28% (the median by which the solid metals' calculated surface energies exceed their liquids' measured surface tensions), were 1.3 J/m² too high on average, and their differences hardly beat predicting none (1.15 against 1.26 J/m²). The work functions of 41 faces, nearly all of elements, were 0.31 eV off, and 0.11 eV too low on average. Works between other compounds, and the distance, are unchecked. About a fifth of the library was added after this comparison: most of its magnets, ordered alloys and semimetals, every crystal of over 24 atoms, and those with Pr, Nd or a noble gas.", "properties": {"work of separation": {"bar": "missed, with an error in a change of 1.18 J/m², against a bar of 0.45 and 1.44 for predicting no change", "least_change_taken_as_resolved": "1.45 J/m²"}, "contact potential": {"bar": "missed, with an error in a change of 0.41 eV, against a bar of 0.30 and 0.82 for predicting no change", "least_change_taken_as_resolved": "0.45 eV"}}}, "warnings": ["Nothing tests how far the two crystals would react in time, or whether this interface could be grown. Other faces, endings or oxygen contents can give very different values."], "caution": "Some of these results are doubtful; see the notes after them.", "substrate": {"formula": "ZrC", "space_group": "Fm-3m", "lattice_lengths_A": [4.705, 4.705, 4.705], "face": "(100)", "cells_in_the_ending": 1, "outer_planes_before_relaxing": "ZrC, ZrC at 2.4 Å", "on_the_relaxed_bare_face": "each element's outermost atom lies at a depth of 0.0 Å for C and 0.0 Å for Zr", "bare_work_function_eV": 3.95}, "film": {"formula": "BaAg5", "space_group": "P6/mmm", "lattice_lengths_A": [5.825, 5.825, 4.541], "face": "(11-21)", "cells_in_the_ending": 1, "outer_planes_before_relaxing": "BaAg₄, Ag at 1.2 Å, BaAg₄ at 2.5 Å", "on_the_relaxed_bare_face": "each element's outermost atom lies at a depth of 0.0 Å for Ba and 0.2 Å for Ag", "note": "The lattice lengths are the unstrained crystal's, and the bare levels the strained film's.", "bare_work_function_eV": 3.29}, "fit": "1 cell of BaAg₅(11-21) on 5 of ZrC(100), with [2-1-1-3] along [01-3], in 55.4 Å² and 80 atoms; the film is strained by +4.3% and −2.5% in the plane and −0.5% along its normal", "values": {"work_of_separation_J_per_m2": 1.64, "shortest_distance_across_A": 2.19, "contact_potential_eV": -0.66}, "standard_errors": {}, "definitions": {"work_of_separation_J_per_m2": "The energy to part the interface into two relaxed slabs, with the film still strained.", "shortest_distance_across_A": "The shortest distance between an atom of the substrate and one of the film.", "contact_potential_eV": "The film's work function less the substrate's, on the bare faces that join."}, "search": ["the learned potential PET-MAD, with D3's dispersion, relaxed 32 placings of 2 pairs of endings, and has a work of separation of 1.76 J/m² for this one", "ZrC ends, before relaxing and in one cell of its face, in ZrC, ZrC at 2.4 Å", "BaAg₅ ends, before relaxing and in one cell of its face, in BaAg₄, Ag at 1.2 Å, BaAg₄ at 2.5 Å"], "other_endings": ["in the same DFT with BaAg₅ ending in Ag, BaAg₄ at 1.2 Å, Ag at 2.5 Å, which ranks 0.20 J/m² behind: contact potential −0.62 eV and work of separation 1.44 J/m², with a bare work function of 3.33 eV for BaAg₅ and Ag–C nearest across (its joined cell's furthest atom, of Ag, moved 0.89 Å)"], "bonding": "shortest distance across 2.19 Å (Ag–C, the film's atom first); contacts within 1.17 times their covalent radii and 0.7 Å of both atoms' shortest: Ag–C 7.2 per nm² at 2.19–2.31 Å, Ba–C 1.8 per nm² at 2.78 Å, Ag–Zr 1.8 per nm² at 3.67 Å", "structure": {"cell_A": [[3.327, 6.654, 0.0], [-6.654, 3.327, 0.0], [0.0, 0.0, 35.84]], "symbols": "Zr C Zr C Zr C Zr C Zr C Zr C Zr C Zr C Zr C Zr C Zr C Zr C Zr C Zr C Zr C Zr C Zr C Zr C Zr C Zr C Zr C Zr C Zr C Zr C Zr C Ag Ba Ag Ag Ag Ag Ag Ba Ag Ag Ag Ag Ag Ba Ag Ag Ag Ag Ag Ba Ag Ag Ag Ag Ag Ba Ag Ag Ag Ag", "substrate_atoms": 50, "positions_from_the_learned_potential_A": [[-3.33, 3.33, 6.89], [-1.67, 4.99, 6.81], [-1.66, 4.99, 9.18], [-3.33, 3.33, 9.14], [-3.33, 3.33, 11.5], [-1.66, 4.99, 11.5], [-1.65, 4.98, 13.83], [-3.32, 3.32, 13.87], [-3.33, 3.32, 16.07], [-1.66, 4.99, 16.21], [-3.33, 6.65, 6.89], [-1.67, 8.31, 6.81], [-1.66, 8.32, 9.18], [-3.33, 6.65, 9.14], [-3.33, 6.65, 11.5], [-1.66, 8.32, 11.5], [-1.66, 8.32, 13.82], [-3.32, 6.65, 13.87], [-3.3, 6.66, 16.08], [-1.67, 8.32, 16.23], [3.32, 6.65, 6.89], [-4.99, 4.99, 6.81], [-4.99, 4.99, 9.18], [3.32, 6.65, 9.14], [0.0, 0.0, 11.5], [-4.99, 4.99, 11.5], [-4.99, 5.0, 13.83], [-3.33, 9.98, 13.88], [-3.33, 9.97, 16.08], [-4.99, 4.98, 16.14], [-0.0, 3.33, 6.89], [1.66, 4.99, 6.81], [1.66, 4.99, 9.18], [-0.0, 3.33, 9.14], [0.0, 3.33, 11.5], [1.66, 4.99, 11.5], [1.66, 4.99, 13.84], [-0.0, 3.33, 13.89], [0.0, 3.33, 16.14], [1.67, 4.98, 16.18], [-0.0, 6.65, 6.89], [-1.67, 1.66, 6.81], [-1.66, 1.66, 9.18], [-0.0, 6.65, 9.14], [0.0, 6.65, 11.5], [-1.66, 1.66, 11.5], [-1.66, 1.66, 13.84], [-0.0, 6.65, 13.88], [-0.01, 6.65, 16.11], [-1.67, 1.66, 16.17], [-1.49, 8.47, 29.03], [-0.42, 5.26, 28.43], [-3.81, 4.25, 28.2], [2.9, 6.49, 28.2], [-2.21, 1.97, 28.13], [-3.68, 7.03, 28.13], [0.6, 2.18, 27.04], [-1.65, 8.93, 25.76], [1.64, 4.46, 25.77], [-1.59, 3.39, 25.77], [-3.29, 5.58, 25.76], [1.69, 7.24, 25.76], [-0.58, 5.73, 24.59], [0.5, 2.5, 23.35], [0.5, 8.05, 23.35], [-2.83, 6.94, 23.35], [2.16, 5.83, 23.35], [-2.83, 4.17, 23.35], [-5.12, 2.67, 22.25], [-0.56, 5.91, 21.17], [-3.98, 4.94, 20.87], [-0.66, 0.45, 20.76], [-2.36, 2.72, 20.9], [-4.17, 7.66, 20.97], [0.21, 3.02, 19.89], [-1.72, 8.55, 19.01], [1.49, 5.13, 18.44], [-1.89, 4.49, 18.48], [-4.66, 5.18, 18.29], [-1.62, 1.45, 18.4]], "relaxed_positions_A": [[-3.33, 3.33, 6.89], [-1.67, 4.99, 6.81], [-1.66, 4.99, 9.18], [-3.33, 3.33, 9.14], [-3.33, 3.33, 11.5], [-1.66, 4.99, 11.5], [-1.65, 4.98, 13.83], [-3.32, 3.32, 13.88], [-3.33, 3.31, 16.09], [-1.65, 4.99, 16.2], [-3.33, 6.65, 6.89], [-1.67, 8.31, 6.81], [-1.66, 8.32, 9.18], [-3.33, 6.65, 9.14], [-3.33, 6.65, 11.5], [-1.66, 8.32, 11.5], [-1.66, 8.31, 13.81], [-3.32, 6.66, 13.88], [-3.3, 6.67, 16.1], [-1.66, 8.32, 16.24], [3.32, 6.65, 6.89], [-4.99, 4.99, 6.81], [-4.99, 4.99, 9.18], [3.32, 6.65, 9.14], [0.0, 0.0, 11.5], [-4.99, 4.99, 11.5], [-4.99, 5.0, 13.83], [-3.33, 9.98, 13.89], [-3.33, 9.98, 16.09], [-5.0, 4.98, 16.16], [-0.0, 3.33, 6.89], [1.66, 4.99, 6.81], [1.66, 4.99, 9.18], [-0.0, 3.33, 9.14], [0.0, 3.33, 11.5], [1.66, 4.99, 11.5], [1.66, 4.99, 13.83], [0.0, 3.33, 13.9], [0.01, 3.32, 16.16], [1.68, 4.98, 16.19], [-0.0, 6.65, 6.89], [-1.67, 1.66, 6.81], [-1.66, 1.66, 9.18], [-0.0, 6.65, 9.14], [0.0, 6.65, 11.5], [-1.66, 1.66, 11.5], [-1.66, 1.66, 13.83], [0.0, 6.65, 13.9], [-0.0, 6.65, 16.13], [-1.67, 1.67, 16.18], [-1.56, 8.53, 29.04], [-0.49, 5.32, 28.44], [-3.88, 4.31, 28.22], [2.83, 6.55, 28.22], [-2.28, 2.03, 28.15], [-3.75, 7.09, 28.15], [0.53, 2.24, 27.06], [-1.72, 8.99, 25.77], [1.57, 4.53, 25.79], [-1.66, 3.45, 25.79], [-3.36, 5.64, 25.78], [1.62, 7.3, 25.78], [-0.65, 5.79, 24.61], [0.43, 2.56, 23.37], [0.43, 8.11, 23.37], [-2.9, 7.0, 23.37], [2.09, 5.89, 23.37], [-2.9, 4.23, 23.37], [-5.18, 2.72, 22.25], [-0.62, 5.9, 21.18], [-4.02, 4.96, 20.89], [-0.74, 0.48, 20.79], [-2.38, 2.77, 20.9], [-4.21, 7.69, 21.01], [0.19, 3.03, 19.81], [-1.75, 8.59, 19.01], [1.5, 5.14, 18.44], [-1.85, 4.51, 18.45], [-4.6, 5.2, 18.3], [-1.67, 1.46, 18.4]], "largest_force_eV_per_A": 0.019}, "notes_on_the_results": {"warnings": ["The joined cell has rearranged, moving an atom of Ag in BaAg₅ by 1.5 Å, and another search could end elsewhere."]}, "run_times": ["structure search with the learned potential PET-MAD and D3 (80 atoms): 120 s on 16 vCPUs (Intel Xeon).", "r²SCAN+rVV10 relaxation of a slab in our DFT code, 5 runs (30 to 80 atoms): 20 to 222 s each on 16 vCPUs (AMD EPYC).", "r²SCAN+rVV10 single point of a slab in our DFT code, 5 runs (30 to 80 atoms): 11 to 171 s each on 16 vCPUs (AMD EPYC, Intel Xeon)."]}